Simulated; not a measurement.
{"formula": "Ba2LuOsO6", "space_group": "Fm-3m", "property": "relaxed structure and formation energy", "method": {"name": "r²SCAN", "program": "dft", "known_error": "On oxides and halides in our tests, it missed measured formation enthalpies by 0.07 eV per atom and volumes by 1% on average. Its competing phases and elements may have used any of our builds. Put on one zero, their energies agreed within 0.13 meV per atom in nine of ten, but about one magnetic run in fifty ended in another state."}, "notes": ["A learned potential took the relaxation's first steps, and DFT finished it. No distortion of lower symmetry was looked for, except any that an order of spins or orbitals brings, so the crystal may be unstable against one.", "The values with spin–orbit coupling rest on a further run, with no atom moved and the spins started along c. All the others leave it out.", "The hull is built from a list of measured and predicted phases of these elements, in the same method. Most of those were relaxed by a learned potential and then loosely by DFT, which in a few left the potential's cell as it was.", "In our tests the cohesive energies of 22 transition metals missed by 0.4 eV per atom on average, and a compound carries its elements' errors in proportion.", "The formation energy is relative to bcc Ba, hcp Lu (ferromagnetic in r²SCAN, unlike the real metal; the moments lower that metal by about 25 meV per Lu atom), hcp Os and O₂ molecules.", "Our list of phases has no other structure of this formula, so none was compared.", "Its gap is called direct or indirect in the zone of the magnetic cell, which is twice as large as the crystal's primitive cell and folds its bands.", "The magnetic orders were compared without spin–orbit coupling, which is strong on Os, and can change which is lowest.", "r²SCAN can choose the wrong magnetic order, or give one to a crystal that really has none."], "caution": "Some of these results are doubtful; see the notes after them.", "values": {"formation_energy_eV_per_atom": -2.782, "energy_above_hull_meV_per_atom": 0, "cohesive_energy_eV_per_atom": 6.14, "band_gap_eV": 0.71, "gap_is_direct": false, "least_direct_gap_eV": 0.96, "density_g_per_cm3": 8.55, "volume_Å3_per_atom": 14.3, "magnetic_order": "antiferromagnetic", "kind_of_order_is_decided_in_this_method": true, "net_moment_μB_per_formula_unit": 0.0, "formation_energy_with_spin_orbit_eV_per_atom": -2.783, "band_gap_with_spin_orbit_eV": 0.72, "dimensions_of_bonding": 3, "is_polar": false, "nearest_neighbours_Å": {"Os–O": 1.97, "Lu–O": 2.18, "Ba–O": 2.94}, "neighbours": {"Ba": "12 O at 2.94 Å [BaO₁₂ cuboctahedron]", "Lu": "6 O at 2.18 Å [LuO₆ octahedron]", "Os": "6 O at 1.97 Å [OsO₆ octahedron]", "O": "1 Os at 1.97 Å, 1 Lu at 2.18 Å and 4 Ba at 2.94 Å"}, "shortest_distances_of_other_pairs_Å": {"Ba–Lu": 3.59, "Ba–Os": 3.59}, "lowest_mixture_of_other_formulas": [{"formula": "Ba3Lu2OsO9", "space_group": "P-3m1", "share_of_atoms": 0.75, "formation_energy_eV_per_atom": -2.925, "structure_is_by_analogy": true}, {"formula": "Ba2OsO5", "space_group": "Pnma", "share_of_atoms": 0.15, "formation_energy_eV_per_atom": -2.258, "structure_is_by_analogy": true}, {"formula": "Ba2Os3O9", "space_group": "I23", "share_of_atoms": 0.087, "formation_energy_eV_per_atom": -1.839, "structure_is_by_analogy": true}, {"formula": "Os", "share_of_atoms": 0.013}], "energy_above_that_mixture_meV_per_atom": -89}, "structure": {"cell": {"a": 8.3}, "sites": [["Ba", "8c", 0.25, 0.25, 0.25], ["Lu", "4a", 0, 0, 0], ["Os", "4b", 0.5, 0.5, 0.5], ["O", "24e", 0.2629, 0, 0]], "relaxed_in": "r²SCAN", "before_relaxation": {"source": "a calculated one from the Alexandria database", "space_group": "Fm-3m", "cell": {"a": 8.367}, "sites": [["Ba", "8c", 0.25, 0.25, 0.25], ["Lu", "4a", 0, 0, 0], ["Os", "4b", 0.5, 0.5, 0.5], ["O", "24e", 0.2617, 0, 0]]}}, "notes_on_the_results": {"notes": ["Through its 12 O, Ba shares faces with 6 Ba, 4 Lu and 4 Os, and corners with 12 Ba. Through its 6 O, Lu shares faces with 8 Ba, and corners with 6 Os. Through its 6 O, Os shares faces with 8 Ba, and corners with 6 Lu.", "The relaxed crystal is itself among the listed phases, one built by analogy with a form of Ba₂YOsO₆.", "Without a U, the gap in r²SCAN of a compound with moments on an open d shell can be several times too narrow."]}, "run_times": {"relaxation_and_ground_state": ["The learned potential PET-MAD, first guess at the structure, which DFT may not use (10 atoms): 11 s on 4 vCPUs (AMD EPYC).", "r²SCAN single point, 10 runs: from 5 s (10 atoms, 5×5×5 k-mesh, light settings) to 16 s (20 atoms, 54 k-points, spin-polarised, light settings) on 4 vCPUs (AMD EPYC), summing to 98 s.", "r²SCAN single point (20 atoms, 150 k-points, spin-polarised): 12 s on 16 vCPUs (AMD EPYC).", "r²SCAN relaxation (10 atoms, 5×5×5 k-mesh, spin-polarised, 5 steps): 16 s on 4 vCPUs (AMD EPYC).", "r²SCAN relaxation (20 atoms, 64 k-points, spin-polarised, 4 steps): 13 s on 16 vCPUs (Intel Xeon).", "r²SCAN single point with band energies, 2 runs (20 atoms, 150 k-points, spin-polarised): 13 s (bands at 12 k-points) and 54 s (bands at 68 k-points) on 16 vCPUs.", "r²SCAN single point with band energies (20 atoms, 36 k-points, bands at 11 k-points, spin-polarised): 38 s on 4 vCPUs (Intel Xeon).", "r²SCAN+SOC single point with band energies (20 atoms, 36 k-points, bands at 11 k-points): 22 s on 16 vCPUs (AMD EPYC).", "Together these used 41 vCPU-minutes."]}}